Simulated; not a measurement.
{"formula": "Pd14AuSn", "space_group": "Amm2", "property": "plasma frequency and Fermi velocity", "method": {"name": "r²SCAN", "program": "The DFT code and BoltzTraP2 26.3.1", "known_error": "In our tests on 28 metals, its plasma frequencies missed the measured ones by 13% in the median and were mostly too high, most of all in the magnets Fe and FeSn, at 1.7 and 2.6 times the measured."}, "notes": ["BoltzTraP2 interpolated the bands from 6886 irreducible k-points. The sums over the Fermi surface are at 300 K, without spin–orbit coupling. The plasma frequency is Drude's, unscreened. All electrons are taken to have one mean free path λ, which isn't calculated. Correlations that make electrons heavier are left out.", "These are the figures of the magnetic order that is given, and can change much with that order."], "caution": "The crystal's structure or ground state is in some doubt; see the notes after the results.", "structure": {"cell": {"a": 9.133, "b": 5.628, "c": 9.584}, "sites": [["Pd", "2a", 0, 0, 0], ["Pd", "2a", 0, 0, 0.4997], ["Pd", "4c", 0.2463, 0, 0.1685], ["Pd", "4c", 0.2491, 0, 0.6689], ["Pd", "4d", 0, 0.2497, 0.7497], ["Pd", "4e", 0.5, 0.2488, 0.0876], ["Pd", "8f", 0.2484, 0.2487, 0.9191], ["Au", "2b", 0.5, 0, 0.3371], ["Sn", "2b", 0.5, 0, 0.8374]], "relaxed_in": "r²SCAN", "starting_structure": "a calculated one from the Alexandria database"}, "values": {"plasma_frequency_eV": 3.58, "rms_fermi_velocity_1e5_m_per_s": 2.54, "resistivity_times_mean_free_path_1e-16_ohm_m2": 12.0, "lowest_plasma_frequency_eV": 2.87, "highest_plasma_frequency_eV": 3.99, "resistivity_times_mean_free_path_along_best_axis_1e-16_ohm_m2": 9.65, "resistivity_times_mean_free_path_along_worst_axis_1e-16_ohm_m2": 17.9, "spin_polarisation_of_current_percent": 14}, "ground_state": {"method": "r²SCAN", "program": "dft", "energy_above_hull_meV_per_atom": 40, "magnetic_order": "ferromagnetic", "kind_of_order_is_decided_in_this_method": false}, "notes_on_the_results": {"notes": ["The plasma frequency is 3.99 eV along b, 3.78 along c and 2.87 along a, with a root mean square of 3.58.", "The resistivity times λ is 9.65 × 10⁻¹⁶ Ω m² along b, 11.0 along c and 17.9 along a, with a harmonic mean of 12.0.", "The mean plasma frequency is 2.70 eV for the majority spin and 2.35 eV for the minority spin, which add in squares. In these sums the two spins have 0.22 and 0.96 states per eV and atom, with root-mean-square velocities of 4.47 and 1.84 × 10⁵ m/s. With one relaxation time, the current's spin polarisation is 14%, in favour of the majority spin.", "The remaining notes are on the crystal's structure and ground state.", "The magnetic order is undecided, since the lowest states are too close to rank with confidence. DFT often gives a metal weak moments that the real one lacks, so this one's may not be real."]}, "run_times": {"this_property": ["r²SCAN single point with band energies, 55 runs (16 atoms, 960 k-points, spin-polarised): from 95 s (bands at 257 k-points) to 8.1 min (bands at 265 k-points) on 16 vCPUs, summing to 4.1 h.", "BoltzTraP2, band interpolation and Boltzmann transport, 5 runs (16 atoms): from 8 s (44 bands, 64 irreducible k-points) to 62 s (45 bands, 2,685 irreducible k-points) on 4 vCPUs, summing to 1.9 min.", "BoltzTraP2, band interpolation and Boltzmann transport (16 atoms, 45 bands, 6,886 irreducible k-points): 2.8 min on 32 vCPUs (AMD EPYC).", "Together these used 67 vCPU-hours."]}}